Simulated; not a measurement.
{"formula": "Hf3Pt2CuZn3", "space_group": "P-62m", "property": "electric field gradients and quadrupole couplings", "method": {"name": "r²SCAN", "program": "dft", "known_error": "These runs use's own PAW data, which differ from the ground state's."}, "notes": ["The gradients are for atoms at rest. Vzz is the tensor's principal value of largest size. A coupling is the size of eQVzz/h, for the isotope's tabulated quadrupole moment Q (Stone, IAEA, INDC(NDS)-0833, 2021).", "Spin–orbit coupling is left out, which can move the gradients at and beside Hf and Pt. In our tests it moved some heavy elements' by next to nothing, and Bi's in Bi₂Se₃ by over half.", "We haven't compared a gradient at Pt with measurement, so the known error doesn't cover it."], "caution": "Some of these results are doubtful; see the notes after them.", "structure": {"cell": {"a": 7.136, "c": 3.391}, "sites": [["Hf", "3f", 0.4025, 0, 0], ["Pt", "2d", "1/3", "2/3", 0.5], ["Cu", "1a", 0, 0, 0], ["Zn", "3g", 0.7462, 0, 0.5]], "relaxed_in": "r²SCAN", "starting_structure": "a calculated one from the Open Quantum Materials Database"}, "values": {"sites": {"Hf": {"Vzz_1e21_V_per_m2": 16.3, "asymmetry": 0.23, "isotope": "177Hf", "quadrupole_coupling_size_MHz": 1327, "highest_NQR_line_MHz": 283}, "Pt": {"Vzz_1e21_V_per_m2": 36.5, "asymmetry": 0.0, "Vzz_axis": "along c"}, "Cu": {"Vzz_1e21_V_per_m2": 2.17, "asymmetry": 0.0, "isotope": "63Cu", "quadrupole_coupling_size_MHz": 11.5, "highest_NQR_line_MHz": 5.77}, "Zn": {"Vzz_1e21_V_per_m2": -2.63, "asymmetry": 0.65, "isotope": "67Zn", "quadrupole_coupling_size_MHz": 7.77, "highest_NQR_line_MHz": 2.18}}}, "ground_state": {"method": "r²SCAN", "program": "dft", "energy_above_hull_meV_per_atom": 0, "magnetic_order": "none"}, "notes_on_the_results": {"notes": ["By Löwdin's projections in the DFT code, Pt's d orbitals hold 8.91 electrons, and dxy + dx²−y² − (dxz + dyz)/2 − dz² is +0.01, with z along the axis of Vzz. These counts move charge from anions to cations, so they compare only between sites with like neighbours, and to about 0.03 electron. A positive imbalance makes Vzz more positive, but uneven p orbitals, which aren't counted, often outweigh it.", "The gradient at Pt is what is left of large parts that cancel.", "At Hf, Cu and Zn, a coarser mesh of k-points may change the gradient by up to a quarter, or by 0.04 × 10²¹ V/m² where it is small."]}, "run_times": {"this_property": ["r²SCAN single point with electric field gradients (9 atoms, 3,456 k-points): 3.0 min on 4 vCPUs (Intel Xeon).", "r²SCAN single point with electric field gradients on a coarser k-mesh as a check (9 atoms, 1,539 k-points): 62 s on 4 vCPUs (Intel Xeon).", "r²SCAN single point (9 atoms, 735 k-points): 25 s on 4 vCPUs (AMD EPYC).", "Together these used 18 vCPU-minutes."]}}